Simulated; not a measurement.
{"formula": "HfRuP", "space_group": "P-62m", "property": "optical response and colour of a metal", "method": {"name": "r²SCAN", "program": "dft", "known_error": "In our tests on 21 metals, its reflectance near 633 nm missed the measured one by 4 percentage points in the median, but by 19 to 28 in copper, TiN and AuAl₂, and in an earlier test by 38 in VN."}, "notes": ["The spectrum is that of independent particles, without local fields or spin–orbit coupling. The free electrons' damping isn't calculated, but taken as 0.1 eV. The transitions between bands are smeared by 0.1 eV, and their lifetimes, which would smooth peaks and dips, are left out.", "A reflectance is a flat surface's at normal incidence, and the colour is that of its mirror reflection in daylight. They and ε are means over polarisations. The film is free-standing and has that mean ε, and the sunlight is AM1.5G. The sphere is far smaller than the wavelength, and a value for a range is a mean over photon energy. The dip is the lowest clear local minimum from 390 to 750 nm, and its place is only rough.", "The lowest plasmon is taken as the first energy at which ε₁ rises through zero with an ε₂ under 2, or under 5 if that zero is sharp. The strongest peak of energy loss can lie far higher. Over 8 eV ε₁ often grazes zero, so the plasmon can be many eV wide, and another zero could have counted. Its energy hasn't been tested against measurement."], "caution": "The crystal's structure or ground state is in some doubt; see the notes after the results.", "structure": {"cell": {"a": 6.396, "c": 3.781}, "sites": [["Hf", "3f", 0.4166, 0, 0], ["Ru", "3g", 0.7536, 0, 0.5], ["P", "1a", 0, 0, 0], ["P", "2d", "1/3", "2/3", 0.5]], "relaxed_in": "r²SCAN", "starting_structure": "a calculated one from the Materials Project"}, "values": {"unscreened_plasma_energy_of_free_electrons_eV": 3.02, "least_unscreened_plasma_energy_over_polarisations_eV": 2.05, "polarisation_of_plasmon_and_onset": "along c", "lowest_plasmon_eV": 21.82, "interband_onset_eV": null, "reflectance_percent": {"450 nm": 50, "550 nm": 52, "633 nm": 50, "650 nm": 49}, "permittivity_at_633_nm": {"ε1": 14, "ε2": 19}, "dip_in_reflectance": {"wavelength_nm": 700, "reflectance_percent": 48}, "interband_ε2": {"0.5 eV": 37, "0.75 eV": 35, "1 eV": 22, "1.25 eV": 26, "1.5 eV": 20, "2 eV": 20, "3 eV": 18, "5 eV": 10}, "colour_CIELAB": {"L*": 77, "a*": -1, "b*": 2, "C*": 2}, "sunlight_absorbed_by_an_opaque_piece_percent": 48, "daylight_through_a_10_nm_film_percent": 20, "width_of_hyperbolic_range_eV": 0.0, "absorption_of_a_small_sphere_in_water_um2_per_um3": {"400 to 700 nm": 10, "700 to 1350 nm": 4.6}, "mean_interband_ε2_from_800_to_2500_nm": 28}, "ground_state": {"method": "r²SCAN", "program": "dft", "energy_above_hull_meV_per_atom": 14, "magnetic_order": "none"}, "notes_on_the_results": {"notes": ["The free electrons' plasma energy is 3.02 eV (2.1 across c and 4.3 along c). The plasmon is given for light polarised along c, where the crystal conducts best. That polarisation's ε₁ first rises through zero at 0.97 eV, but with an ε₂ of 23 that is too damped to count as a plasmon. The lowest zero that is sharp, or has little loss, is the plasmon at 21.82 eV.", "Up to 8 eV, the mean ε₂ of the transitions between bands has a local peak of 23 at 2.2 eV. For light polarised along c, the ε₂ of the transitions between bands is already over 1 at 0.3 eV, the lowest energy that is looked at, so no onset is given. A clear window, in which it stays under 1 just above the plasmon, is looked for only where the plasmon lies under 5 eV.", "At 633 nm, depending on the polarisation, it reflects 48% across c and 55% along c, a contrast of 7 points.", "The absorption of a small sphere of it in water has no strong, clear peak between 0.5 and 5 eV, but rises to 47 μm² per μm³ by 5 eV. The sphere's plasmon needs ε₁ near −3.5 and a small ε₂.", "From 3.89 eV to 5.54 eV, ε₁ is negative for one polarisation and positive for another, and that is the widest of several such stretches. But to count as hyperbolic it has to be larger in size than ε₂ in both, and no such range is 0.05 eV wide. Within that stretch it comes nearest at 4.57 eV, where ε is −2.7 + 12i across c and 2.4 + 9.9i along c.", "The remaining notes are on the crystal's structure and ground state.", "The crystal lies 14 meV per atom above another structure of this formula, one built by analogy with a form of ZrRuP, in space group Pnma."]}, "run_times": {"this_property": ["r²SCAN single point with independent-particle optics (9 atoms, 588 k-points, 72 empty bands): 26 min on 4 vCPUs (AMD EPYC)."]}}